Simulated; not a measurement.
{"material": "amorphous SiO₂/largely crystalline HfO₂ with an oxide layer of 50% Lu and 50% Y", "family": "dipole layers between amorphous silica and largely crystalline hafnia", "design": {"dopant": "Lu", "codopant": "Y", "share": 50}, "added_cations_1e14_per_cm2": {"Lu": 3.63, "Y": 3.63}, "method": "Learned potentials made this structure. NEP89 quenched the two films, and PET-MAD relaxed them, and then, with every mass set to 25 u, melted the middle of the stack at 5000 K, held it at 3200 K for 4.5 ps, cooled it to 1400 K in 9 ps and then to 100 K, and relaxed it. r²SCAN at 500 eV (PAW, Γ point, dipole correction) then relaxed it for up to 12 steps, towards 0.12 eV/Å. Atoms tagged 0 stayed where the potentials put them, and those tagged 2 moved as one body. The undoped stacks' and crystalline oxides' values were calculated beforehand in the DFT code, with the same PAW files. A threshold shift is the vacuum step of a blank, which is the same stack with a layer of HfO₂, less this stack's.", "check_against_measurements": "This method missed its check: for six elements, differences between mean shifts were 0.32 V off, where 0.25 was allowed and predicting no change gives 0.44. That supports a large change's direction, and not its size. The other quantities are unchecked. No measured shift was compared for Lu. Measured with Y alone, in other stacks: −0.14 V for 0.1 nm of its oxide, and −0.22 V for 0.7 nm (Zheng et al., IEEE Transactions on Electron Devices, 2022).", "limits": "There is no silicon channel, gate metal or fixed charge, and the layer was put at the interface by hand. The potentials have no explicit long-range electrostatics. PET-MAD's energies favour large dipoles more than r²SCAN's do, so it probably exaggerates differences between layers. The slab's free faces can set its gap. The melt's height is fixed by an assumed volume for each oxide, which the added thickness mostly repeats.", "note": "This is one small glass. Its step scatters from glass to glass by 0.6 to 1.2 V, depending on the layer, so only the mean of many is a prediction. A state's shares are as the DFT code divides it among the atoms, and another division would give other shares.", "zero_of_the_shifts": "The blank only adds HfO₂ to HfO₂, which should shift nothing, yet its vacuum step lies 0.26 ± 0.05 V from that of the stack with no layer, for an unknown cause. So the zero of these shifts is unsure by about that much, and those from the blank were mostly more negative than the measured ones.", "threshold_shift_of_all_cells_V": {"mean": -0.373, "standard_error": 0.077, "cells": 128, "mean_from_the_stack_with_no_layer": -0.108}, "r2SCAN": {"vacuum_step_hafnia_less_silica_eV": -0.939, "slab_gap_eV": 4.186, "highest_filled_state_shares": {"O": 0.96, "Si": 0.0, "Hf": 0.04, "Lu": 0.0, "Y": 0.0}, "lowest_empty_state_shares": {"O": 0.45, "Si": 0.0, "Hf": 0.4, "Lu": 0.0, "Y": 0.15}, "threshold_shift_V": -0.741, "largest_force_left_eV_per_angstrom": 0.063, "dopants": {"Lu": {"effective_coordination_number": 4.88, "oxygen_bond_angstrom": 2.172, "share_of_its_oxygens_on_Si": 0.56, "share_of_its_oxygens_on_Hf": 0.5}, "Y": {"effective_coordination_number": 5.32, "oxygen_bond_angstrom": 2.259, "share_of_its_oxygens_on_Si": 0.35, "share_of_its_oxygens_on_Hf": 0.65}}, "Si_O_Si_bridges": 41, "oxygens_on_one_Si": 14, "O_O_bonds": 0}, "structure_from_the_learned_potentials": {"cell_angstrom": [10.5, 10.5, 29.0], "elements": "O O Si O O Si O Si Si O O O Si O O O O O O O O O O Si O O O O O Si Si O Si Si O O O O Si O O O O Si Si O Si Si Si O O Si Si O Si O O O Si O O O Si O Si O O Si O O O Si O O Hf O O O Hf O Hf O O O O O O Hf O O Hf O O O O O Hf O Hf O Hf O Hf O Hf Hf O Hf Hf Hf O Hf O O Hf O O Hf O Hf O Hf O O O O O O O O Hf Hf O Hf O O O O Hf O Hf O O O Lu O Y O Lu O Lu O Y Y O O O Y O O O O Lu O", "tags": "10111001000001111011110001100110010111100010001010000010110100100001101012122121121112211211112112221122221222212121212211221221111211122221121211111111111111111111", "positions_angstrom": [[6.364, 6.472, 10.587], [4.267, 9.809, 8.702], [4.77, 1.161, 11.15], [0.88, 3.488, 13.997], [10.1, 10.123, 11.423], [1.011, 0.326, 6.654], [6.202, 9.382, 6.781], [5.508, 3.547, 13.27], [4.406, 6.244, 7.123], [1.91, 1.123, 5.553], [3.037, 5.492, 7.514], [6.726, 3.792, 5.093], [10.164, 8.204, 6.542], [1.198, 6.604, 9.828], [9.375, 4.125, 12.479], [1.403, 8.476, 12.608], [9.179, 1.548, 13.45], [7.624, 4.59, 7.512], [2.034, 9.665, 10.41], [8.549, 7.892, 15.868], [7.913, 2.157, 11.503], [4.814, 10.357, 12.058], [8.337, 10.475, 7.772], [10.288, 6.881, 9.083], [7.386, 8.302, 8.82], [2.02, 4.143, 9.325], [6.135, 1.174, 10.134], [5.408, 3.419, 7.375], [9.9, 5.67, 8.077], [1.13, 9.858, 11.769], [8.72, 9.49, 15.45], [10.489, 1.35, 7.36], [3.357, 1.663, 6.08], [2.086, 5.376, 10.419], [8.288, 2.269, 6.44], [1.366, 4.943, 11.818], [3.624, 5.88, 10.739], [7.107, 3.294, 13.668], [7.553, 7.571, 10.281], [9.252, 4.658, 5.59], [2.946, 2.609, 7.36], [0.332, 9.541, 5.928], [1.783, 0.431, 12.831], [2.288, 4.052, 7.689], [7.985, 3.82, 6.121], [8.599, 2.178, 9.076], [7.28, 2.318, 10.031], [4.647, 9.438, 7.16], [2.865, 10.434, 9.258], [0.233, 6.815, 5.906], [1.908, 10.267, 7.878], [6.268, 4.406, 8.364], [8.918, 1.454, 7.678], [4.84, 5.424, 5.757], [0.337, 4.655, 13.031], [10.433, 8.205, 8.156], [4.945, 7.465, 12.546], [6.554, 3.744, 9.794], [7.622, 9.087, 7.435], [9.066, 6.934, 10.163], [4.16, 0.255, 6.307], [5.475, 5.844, 8.332], [8.462, 2.863, 12.877], [4.175, 7.852, 6.913], [10.364, 5.351, 6.545], [8.543, 8.26, 6.382], [1.026, 4.237, 6.688], [5.036, 6.211, 11.518], [7.994, 9.438, 14.0], [4.233, 2.712, 5.163], [10.323, 9.902, 15.25], [5.255, 3.833, 5.778], [8.31, 5.012, 16.361], [6.73, 0.717, 23.846], [0.28, 2.452, 19.542], [6.733, 4.216, 23.856], [1.479, 0.715, 23.847], [0.415, 0.502, 20.33], [2.774, 9.457, 23.478], [1.966, 1.626, 16.22], [0.916, 6.009, 19.617], [9.5, 2.464, 22.087], [7.958, 0.227, 19.36], [2.394, 2.044, 19.128], [5.546, 9.581, 17.907], [9.172, 7.716, 23.899], [6.778, 5.963, 21.895], [6.378, 4.421, 16.42], [8.68, 2.688, 19.283], [6.775, 9.466, 21.889], [4.783, 5.863, 19.058], [0.042, 8.86, 17.735], [5.311, 7.636, 20.114], [4.487, 4.308, 17.408], [6.779, 2.473, 21.893], [2.114, 4.657, 16.164], [2.642, 3.17, 17.369], [1.527, 5.961, 21.895], [2.777, 2.46, 23.48], [6.731, 7.718, 23.848], [9.696, 9.494, 19.368], [6.602, 5.804, 18.02], [8.026, 9.463, 23.473], [4.247, 9.459, 22.087], [0.113, 0.714, 22.373], [8.027, 2.462, 23.477], [9.506, 2.453, 15.935], [8.027, 5.963, 23.48], [2.776, 5.958, 23.482], [0.112, 7.713, 22.374], [3.92, 7.71, 23.905], [8.514, 1.622, 17.369], [3.925, 4.209, 23.907], [10.304, 0.884, 18.056], [5.361, 7.711, 22.377], [4.134, 6.999, 17.308], [4.249, 5.961, 22.094], [1.262, 10.289, 16.992], [1.478, 7.71, 23.85], [0.116, 4.214, 22.377], [5.555, 4.097, 20.094], [6.446, 9.351, 19.594], [9.171, 0.711, 23.898], [9.498, 9.465, 22.081], [6.02, 6.05, 15.259], [3.919, 0.705, 23.9], [1.529, 2.47, 21.893], [2.754, 9.752, 18.236], [2.787, 5.647, 19.246], [5.382, 0.758, 20.204], [8.384, 6.735, 17.539], [5.366, 4.213, 22.381], [6.694, 2.616, 17.629], [6.676, 2.453, 19.73], [2.834, 7.113, 14.44], [4.252, 2.463, 22.093], [1.525, 9.461, 21.891], [9.175, 4.212, 23.9], [5.361, 0.711, 22.375], [0.18, 4.315, 20.327], [4.155, 8.85, 16.756], [1.482, 4.213, 23.855], [0.744, 3.532, 17.935], [9.499, 5.963, 22.091], [0.64, 1.465, 14.331], [7.482, 8.524, 11.571], [2.832, 0.217, 20.141], [5.398, 4.954, 12.483], [6.556, 7.71, 14.01], [10.204, 6.075, 17.962], [3.809, 5.67, 15.491], [0.191, 7.816, 20.242], [10.416, 4.423, 16.064], [0.879, 7.796, 14.548], [3.484, 1.236, 10.107], [8.073, 8.157, 19.038], [0.006, 5.86, 14.079], [3.579, 9.083, 13.347], [7.986, 10.445, 16.482], [4.901, 3.692, 14.774], [5.129, 8.891, 14.984], [2.436, 9.4, 15.599], [8.23, 10.399, 12.116], [4.936, 2.446, 12.2]]}, "structure_after_r2SCAN": {"cell_angstrom": [10.5, 10.5, 29.0], "elements": "O O Si O O Si O Si Si O O O Si O O O O O O O O O O Si O O O O O Si Si O Si Si O O O O Si O O O O Si Si O Si Si Si O O Si Si O Si O O O Si O O O Si O Si O O Si O O O Si O O Hf O O O Hf O Hf O O O O O O Hf O O Hf O O O O O Hf O Hf O Hf O Hf O Hf Hf O Hf Hf Hf O Hf O O Hf O O Hf O Hf O Hf O O O O O O O O Hf Hf O Hf O O O O Hf O Hf O O O Lu O Y O Lu O Lu O Y Y O O O Y O O O O Lu O", "tags": "10111001000001111011110001100110010111100010001010000010110100100001101012122121121112211211112112221122221222212121212211221221111211122221121211111111111111111111", "positions_angstrom": [[6.441, 6.392, 10.537], [4.267, 9.809, 8.702], [4.799, 1.09, 11.069], [1.003, 3.452, 13.826], [10.16, 10.02, 11.298], [1.011, 0.326, 6.654], [6.202, 9.382, 6.781], [5.582, 3.466, 13.174], [4.406, 6.244, 7.123], [1.91, 1.123, 5.553], [3.037, 5.492, 7.514], [6.726, 3.792, 5.093], [10.164, 8.204, 6.542], [1.229, 6.612, 9.763], [9.45, 4.098, 12.364], [1.432, 8.402, 12.591], [9.294, 1.519, 13.298], [7.624, 4.59, 7.512], [2.096, 9.528, 10.358], [8.979, 7.806, 15.688], [7.884, 2.127, 11.459], [4.894, 10.265, 11.928], [8.337, 10.475, 7.772], [10.288, 6.881, 9.083], [7.386, 8.302, 8.82], [2.018, 4.12, 9.305], [6.126, 1.153, 10.008], [5.408, 3.419, 7.375], [9.9, 5.67, 8.077], [1.179, 9.746, 11.704], [8.996, 9.413, 15.292], [10.489, 1.35, 7.36], [3.357, 1.663, 6.08], [2.126, 5.39, 10.343], [8.288, 2.269, 6.44], [1.434, 4.964, 11.733], [3.678, 5.854, 10.614], [7.2, 3.28, 13.597], [7.574, 7.542, 10.257], [9.252, 4.658, 5.59], [2.946, 2.609, 7.36], [0.332, 9.541, 5.928], [1.875, 0.364, 12.67], [2.288, 4.052, 7.689], [7.985, 3.82, 6.121], [8.599, 2.178, 9.076], [7.258, 2.301, 9.992], [4.647, 9.438, 7.16], [2.862, 10.401, 9.252], [0.233, 6.815, 5.906], [1.908, 10.267, 7.878], [6.268, 4.406, 8.364], [8.918, 1.454, 7.678], [4.84, 5.424, 5.757], [0.414, 4.637, 12.923], [10.433, 8.205, 8.156], [4.996, 7.381, 12.433], [6.545, 3.736, 9.787], [7.622, 9.087, 7.435], [9.09, 6.926, 10.172], [4.16, 0.255, 6.307], [5.475, 5.844, 8.332], [8.546, 2.837, 12.782], [4.175, 7.852, 6.913], [10.364, 5.351, 6.545], [8.543, 8.26, 6.382], [1.026, 4.237, 6.688], [5.076, 6.132, 11.424], [8.201, 9.376, 13.884], [4.233, 2.712, 5.163], [10.568, 9.887, 15.068], [5.255, 3.833, 5.778], [8.583, 4.896, 16.174], [7.109, 0.597, 23.592], [0.608, 2.346, 19.291], [7.112, 4.097, 23.602], [1.858, 0.595, 23.593], [0.794, 0.386, 20.075], [3.154, 9.338, 23.224], [2.244, 1.602, 15.949], [1.236, 5.889, 19.366], [9.879, 2.345, 21.833], [8.321, 0.132, 19.166], [2.72, 1.939, 18.843], [5.907, 9.481, 17.672], [9.551, 7.597, 23.645], [7.157, 5.844, 21.64], [6.648, 4.35, 16.198], [8.999, 2.609, 19.038], [7.154, 9.347, 21.635], [5.105, 5.775, 18.851], [0.468, 8.792, 17.514], [5.674, 7.544, 19.888], [4.794, 4.262, 17.232], [7.158, 2.354, 21.638], [2.404, 4.601, 15.949], [2.974, 3.114, 17.107], [1.906, 5.841, 21.64], [3.156, 2.341, 23.226], [7.11, 7.598, 23.594], [10.064, 9.384, 19.134], [6.886, 5.75, 17.781], [8.406, 9.344, 23.219], [4.626, 9.34, 21.833], [0.492, 0.595, 22.119], [8.406, 2.343, 23.223], [9.78, 2.361, 15.75], [8.406, 5.844, 23.226], [3.155, 5.839, 23.228], [0.491, 7.594, 22.12], [4.299, 7.591, 23.65], [8.794, 1.524, 17.17], [4.304, 4.089, 23.652], [10.606, 0.821, 17.824], [5.74, 7.591, 22.123], [4.433, 6.946, 17.112], [4.628, 5.842, 21.84], [1.625, 10.288, 16.81], [1.858, 7.591, 23.596], [0.495, 4.094, 22.123], [5.897, 3.998, 19.872], [6.811, 9.248, 19.352], [9.551, 0.592, 23.644], [9.878, 9.345, 21.827], [6.292, 5.96, 15.002], [4.299, 0.586, 23.646], [1.908, 2.351, 21.639], [3.132, 9.738, 18.021], [3.108, 5.569, 19.017], [5.721, 0.647, 19.956], [8.687, 6.624, 17.313], [5.745, 4.093, 22.127], [6.981, 2.529, 17.404], [7.003, 2.355, 19.492], [2.968, 7.05, 14.326], [4.631, 2.344, 21.839], [1.904, 9.342, 21.636], [9.554, 4.092, 23.646], [5.74, 0.592, 22.12], [0.515, 4.2, 20.088], [4.455, 8.796, 16.581], [1.862, 4.094, 23.601], [1.092, 3.474, 17.732], [9.879, 5.844, 21.836], [0.796, 1.422, 14.18], [7.49, 8.47, 11.565], [3.216, 0.176, 19.93], [5.402, 4.852, 12.363], [6.732, 7.671, 13.746], [10.517, 5.99, 17.714], [4.073, 5.668, 15.301], [0.539, 7.697, 19.998], [10.699, 4.339, 15.902], [1.012, 7.709, 14.568], [3.462, 1.209, 10.093], [8.437, 8.065, 18.788], [0.113, 5.817, 13.991], [3.655, 9.006, 13.239], [8.256, 10.32, 16.355], [4.986, 3.596, 14.669], [5.34, 8.818, 14.778], [2.711, 9.358, 15.41], [8.321, 10.378, 12.028], [5.02, 2.347, 12.132]]}, "run_times": ["melt and quench of 2 cells with the learned potential PET-MAD, 64 runs (164 atoms): 2,047 to 5,212 s each on 4 vCPUs (AMD EPYC, Intel Xeon).", "r²SCAN relaxation, 128 runs (164 atoms): 135 to 1,045 s each on 16 vCPUs (AMD EPYC, Intel Xeon).", "HSE06 single point, 4 runs (164 atoms): 810 to 1,024 s each on 16 vCPUs (Intel Xeon)."]}